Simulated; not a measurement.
{"formula": "La2Ir4GeSb3", "space_group": "P-4m2", "property": "electric field gradients and quadrupole couplings", "method": {"name": "r²SCAN", "program": "dft", "known_error": "These runs use's own PAW data, which differ from the ground state's."}, "notes": ["The gradients are for atoms at rest. Vzz is the tensor's principal value of largest size. A coupling is the size of eQVzz/h, for the isotope's tabulated quadrupole moment Q (Stone, IAEA, INDC(NDS)-0833, 2021). A site's number counts its element's sites in the structure's order.", "Spin–orbit coupling is left out, which can move the gradients at and beside Ir and Sb. In our tests it moved some heavy elements' by next to nothing, and Bi's in Bi₂Se₃ by over half."], "caution": "Some of these results are doubtful; see the notes after them.", "values": {"sites": {"La": {"Vzz_1e21_V_per_m2": 3.26, "asymmetry": 0.39, "isotope": "139La", "quadrupole_coupling_size_MHz": 16.3, "highest_NQR_line_MHz": 3.43}, "Ir1": {"Vzz_1e21_V_per_m2": -17.0, "asymmetry": 0.0, "Vzz_axis": "along c", "isotope": "191Ir", "quadrupole_coupling_size_MHz": 336, "highest_NQR_line_MHz": 168}, "Ir2": {"Vzz_1e21_V_per_m2": -17.2, "asymmetry": 0.0, "Vzz_axis": "along c", "isotope": "191Ir", "quadrupole_coupling_size_MHz": 340, "highest_NQR_line_MHz": 170}, "Ir3": {"Vzz_1e21_V_per_m2": 3.04, "asymmetry": 0.71, "Vzz_axis": "at right angles to c", "isotope": "191Ir", "quadrupole_coupling_size_MHz": 59.9, "highest_NQR_line_MHz": 32.4}, "Ge": {"Vzz_1e21_V_per_m2": -6.01, "asymmetry": 0.0, "isotope": "73Ge", "quadrupole_coupling_size_MHz": 28.5, "highest_NQR_line_MHz": 4.75}, "Sb1": {"Vzz_1e21_V_per_m2": -9.16, "asymmetry": 0.0, "isotope": "121Sb", "quadrupole_coupling_size_MHz": 120, "highest_NQR_line_MHz": 36.1}, "Sb2": {"Vzz_1e21_V_per_m2": -5.06, "asymmetry": 0.14, "isotope": "121Sb", "quadrupole_coupling_size_MHz": 66.4, "highest_NQR_line_MHz": 19.9}}}, "structure": {"cell": {"a": 4.446, "c": 10.63}, "sites": [["La", "2g", 0, 0.5, 0.2586], ["Ir", "1a", 0, 0, 0], ["Ir", "1b", 0.5, 0.5, 0], ["Ir", "2g", 0, 0.5, 0.6191], ["Ge", "1c", 0.5, 0.5, 0.5], ["Sb", "1d", 0, 0, 0.5], ["Sb", "2g", 0, 0.5, 0.8621]], "relaxed_in": "r²SCAN", "starting_structure": "a calculated one from the Alexandria database"}, "ground_state": {"method": "r²SCAN", "program": "dft", "energy_above_hull_meV_per_atom": 27, "magnetic_order": "none"}, "notes_on_the_results": {"notes": ["By Löwdin's projections in the DFT code, Ir1's d orbitals hold 8.19 electrons, and dxy + dx²−y² − (dxz + dyz)/2 − dz² is −0.15, with z along the axis of Vzz; Ir2's d orbitals hold 8.19 electrons, and dxy + dx²−y² − (dxz + dyz)/2 − dz² is −0.16, with z along the axis of Vzz; Ir3's d orbitals hold 8.20 electrons, and dxy + dx²−y² − (dxz + dyz)/2 − dz² is +0.06, with z along the axis of Vzz. These counts move charge from anions to cations, so they compare only between sites with like neighbours, and to about 0.03 electron. A positive imbalance makes Vzz more positive, but uneven p orbitals, which aren't counted, often outweigh it.", "The gradient at Ir1, Ir2 and Ir3 is less sure than the known error says.", "At La, Ge, Sb1 and Sb2, a coarser mesh of k-points may change the gradient by up to a quarter, or by 0.04 × 10²¹ V/m² where it is small."]}, "run_times": {"this_property": ["r²SCAN single point with electric field gradients (10 atoms, 1,960 k-points): 3.7 min on 4 vCPUs (Intel Xeon).", "r²SCAN single point with electric field gradients on a coarser k-mesh as a check (10 atoms, 864 k-points): 58 s on 4 vCPUs (Intel Xeon).", "r²SCAN single point (10 atoms, 432 k-points): 47 s on 4 vCPUs (AMD EPYC).", "Together these used 22 vCPU-minutes."]}}